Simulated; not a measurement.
{"formula": "YAl2", "space_group": "Fd-3m", "property": "relaxed structure and formation energy", "method": {"name": "r²SCAN", "program": "dft", "known_error": "On alloys and other crystals with few anions or none in our tests, it missed measured formation enthalpies by 0.05 eV per atom and volumes by 1.5% on average."}, "notes": ["A learned potential took the relaxation's first steps, and DFT finished it. No distortion of lower symmetry was looked for, except any that an order of spins or orbitals brings, so the crystal may be unstable against one.", "The hull is built from a list of measured and predicted phases of these elements, in the same method. Most of those were relaxed by a learned potential and then loosely by DFT, which in a few left the potential's cell as it was.", "In our tests the cohesive energies of 22 transition metals missed by 0.4 eV per atom on average, and a compound carries its elements' errors in proportion.", "The states at the Fermi level are averaged over about 0.1 eV.", "The formation energy is relative to hcp Y (ferromagnetic in r²SCAN, unlike the real metal; the moments lower it by about 40 meV per atom) and fcc Al."], "caution": "Some of these results are doubtful; see the notes after them.", "values": {"formation_energy_eV_per_atom": -0.581, "energy_above_hull_meV_per_atom": 0, "cohesive_energy_eV_per_atom": 4.35, "band_gap_eV": 0.0, "states_at_fermi_level_per_eV_per_atom": 0.6, "unenhanced_sommerfeld_coefficient_mJ_per_K2_per_mol_of_atoms": 1.41, "density_g_per_cm3": 3.92, "volume_Å3_per_atom": 20.19, "magnetic_order": "none", "dimensions_of_bonding": 3, "is_polar": false, "nearest_neighbours_Å": {"Al–Al": 2.78, "Y–Al": 3.26}, "neighbours": {"Y": "12 Al at 3.26 Å and 4 Y at 3.40 Å", "Al": "6 Al at 2.78 Å and 6 Y at 3.26 Å [icosahedron]"}, "lowest_mixture_of_other_formulas": [{"formula": "Y3Al5", "space_group": "Cmcm", "share_of_atoms": 0.667, "formation_energy_eV_per_atom": -0.499, "structure_is_by_analogy": true}, {"formula": "YAl3", "space_group": "P6_3/mmc", "share_of_atoms": 0.333, "formation_energy_eV_per_atom": -0.468, "structure_is_from": "the Materials Project"}], "energy_above_that_mixture_meV_per_atom": -93}, "measured": ["The measured enthalpy of formation is −0.554 ± 0.026 eV per atom, at 298 K, by high-temperature Calvet calorimetry, taken here to be of the form with space group Fd-3m (quoted by Gilev et al., 2021).", "The measured melting point is 1758 K, from the phase diagram (assessed by the Alloy Phase Diagram Program).", "The measured Sommerfeld coefficient is 5.47 mJ/K² per mole of formula units, from the low-temperature heat capacity, on a polycrystal (Hungsberg, thesis, 1970).", "A measured enthalpy of formation is usually for about 298 K, and from the elements in their standard states. It includes zero-point motion and the heat that the compound and its elements take up from 0 K, which a calculated formation energy leaves out.", "Measured: Sommerfeld coefficient 1.82 mJ/(K²·mol of atoms).", "Measured: Sommerfeld coefficient 1.82 mJ/(K² mol of atoms) (from the low-temperature heat capacity, on a polycrystal).", "Measured: band gap 0 eV (a metal, no gap).", "Measured: density 3.933 g/cm³ (X-ray density).", "Measured: formation enthalpy -160.4 kJ/mol (Calvet calorimetry).", "Measured: formation enthalpy -151 kJ/mol (298 K)."], "structure": {"origin_choice": 2, "cell": {"a": 7.855}, "sites": [["Y", "8a", 0.125, 0.125, 0.125], ["Al", "16d", 0.5, 0.5, 0.5]], "relaxed_in": "r²SCAN", "before_relaxation": {"source": "a calculated one from the Materials Project", "space_group": "Fd-3m", "origin_choice": 2, "cell": {"a": 7.849}, "sites": [["Y", "8a", 0.125, 0.125, 0.125], ["Al", "16d", 0.5, 0.5, 0.5]]}}, "notes_on_the_results": {"notes": ["Learned potentials relaxed some other structures of this formula and put them higher, and DFT didn't calculate them, so one may still be lower. The nearest is in space group P6/mmm, and is estimated to lie about 40 meV per atom higher.", "The relaxed crystal is itself among the listed phases, one from the Materials Project, and the Materials Project or the COD lists a sample in its space group.", "No lower state came from starting with parallel or opposed spins."]}, "run_times": {"relaxation_and_ground_state": ["r²SCAN single point, 9 runs (6 atoms): from 1 s (7×7×7 k-mesh, light settings) to 9 s (7×7×7 k-mesh, spin-polarised, light settings) on 4 vCPUs, summing to 34 s.", "r²SCAN single point, 3 runs (12 atoms, spin-polarised, light settings): from 4 s (256 k-points) to 9 s (216 k-points) on 16 vCPUs, summing to 21 s.", "r²SCAN relaxation (6 atoms, 7×7×7 k-mesh, 4 steps): 9 s on 4 vCPUs (Intel Xeon).", "r²SCAN single point with band energies (6 atoms, 7×7×7 k-mesh, bands at 72 k-points): 5 s on 4 vCPUs (Intel Xeon).", "Together these used 8.8 vCPU-minutes."]}}